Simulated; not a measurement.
{"formula": "Ba6Y2PtRu3O18", "space_group": "P3m1", "property": "dielectric response", "method": {"name": "r²SCAN finite displacements for the vibrations and the Born charges, by forces and Berry phases, and HSE06 perturbation theory for the electronic permittivity, at 0 K, in its magnetic order and averaged over that order's domains", "program": "dft", "known_error": "In our tests of this method on magnetic insulators in which HSE06 gave a value, most of them with a U, the electronic permittivity was typically 5% from the measured one (12 crystals, whose mean errors reached 10%), and the static one typically 7% (15, many measured at room temperature, whose mean errors reached 21%), but no tested crystal had a moment on a 4d or 5d metal."}, "notes": ["Perturbation theory here doesn't take r²SCAN with spin, so the electronic permittivity is HSE06's, on the same structure.", "The indices and the reflectance, at normal incidence, hold well below the gap and above the vibrations, and the polarisability is by Clausius and Mossotti's relation. A single permittivity is a mean over directions, and the single index and the reflectance follow from the mean electronic permittivity. The principal indices are listed lowest first, and the birefringence is their spread.", "Tensors have x along a and y in the plane of a and b, and a Born tensor is that of the atom at its site's listed position, with a row for each direction of the field. An element's sites are numbered in the structure's order.", "The listed frequencies are harmonic, at Γ and transverse, with each degenerate set given once. Stability away from Γ wasn't calculated.", "The static permittivity is for a cell that keeps its shape, so it leaves out any part from a piezoelectric strain.", "The values leave out spin–orbit coupling.", "The remaining notes are on the crystal's structure and ground state.", "The magnetic orders were compared without spin–orbit coupling, which is strong on Ru, and can change which is lowest.", "r²SCAN can choose the wrong magnetic order, or give one to a crystal that really has none."], "caution": "Some of these results are doubtful; see the notes after them.", "structure": {"cell": {"a": 5.902, "c": 14.611}, "sites": [["Ba", "1a", 0, 0, 0], ["Ba", "1a", 0, 0, 0.4937], ["Ba", "1b", "1/3", "2/3", 0.1557], ["Ba", "1b", "1/3", "2/3", 0.8526], ["Ba", "1c", "2/3", "1/3", 0.3418], ["Ba", "1c", "2/3", "1/3", 0.6539], ["Y", "1a", 0, 0, 0.2472], ["Y", "1a", 0, 0, 0.751], ["Pt", "1b", "1/3", "2/3", 0.409], ["Ru", "1b", "1/3", "2/3", 0.5914], ["Ru", "1c", "2/3", "1/3", 0.0846], ["Ru", "1c", "2/3", "1/3", 0.9097], ["O", "3d", 0.1747, 0.8253, 0.3314], ["O", "3d", 0.1758, 0.8242, 0.6611], ["O", "3d", 0.4847, 0.5153, 0.5013], ["O", "3d", 0.5112, 0.4888, 0.9965], ["O", "3d", 0.8245, 0.1755, 0.1562], ["O", "3d", 0.824, 0.176, 0.8362]], "relaxed_in": "r²SCAN", "starting_structure": "a calculated one from the Materials Project"}, "values": {"static_permittivity": 24.3, "electronic_permittivity": 5.14, "ionic_permittivity": 19.2, "refractive_index": 2.27, "principal_refractive_indices": [2.152, 2.152, 2.481], "birefringence": 0.329, "reflectance_below_the_gap": 0.15, "electronic_polarisability_Å3_per_formula_unit": 61.0, "static_permittivity_tensor": [[20.4, 0, 0], [0, 20.4, 0], [0, 0, 32.3]], "electronic_permittivity_tensor": [[4.63, 0, 0], [0, 4.63, 0], [0, 0, 6.16]], "born_charges_e": [{"site": "Ba1", "mean": 2.46, "tensor": [[2.99, 0, 0], [0, 2.99, 0], [0, 0, 1.4]]}, {"site": "Ba2", "mean": 2.69, "tensor": [[2.94, 0, 0], [0, 2.94, 0], [0, 0, 2.18]]}, {"site": "Ba3", "mean": 3.01, "tensor": [[2.89, 0, 0], [0, 2.89, 0], [0, 0, 3.23]]}, {"site": "Ba4", "mean": 2.74, "tensor": [[2.94, 0, 0], [0, 2.94, 0], [0, 0, 2.35]]}, {"site": "Ba5", "mean": 3.17, "tensor": [[2.96, 0, 0], [0, 2.96, 0], [0, 0, 3.6]]}, {"site": "Ba6", "mean": 2.86, "tensor": [[2.92, 0, 0], [0, 2.92, 0], [0, 0, 2.75]]}, {"site": "Y1", "mean": 5.74, "tensor": [[5.03, 0, 0], [0, 5.03, 0], [0, 0, 7.14]]}, {"site": "Y2", "mean": 5.48, "tensor": [[5.44, 0, 0], [0, 5.44, 0], [0, 0, 5.56]]}, {"site": "Pt", "mean": 2.21, "tensor": [[1.91, 0, 0], [0, 1.91, 0], [0, 0, 2.81]]}, {"site": "Ru1", "mean": 5.3, "tensor": [[4.22, 0, 0], [0, 4.22, 0], [0, 0, 7.45]]}, {"site": "Ru2", "mean": 4.83, "tensor": [[4.24, 0, 0], [0, 4.24, 0], [0, 0, 6.01]]}, {"site": "Ru3", "mean": 3.79, "tensor": [[4.03, 0, 0], [0, 4.03, 0], [0, 0, 3.33]]}, {"site": "O1", "mean": -2.48, "tensor": [[-2.45, 0.51, -0.72], [0.51, -1.87, 0.42], [-1.44, 0.83, -3.12]]}, {"site": "O2", "mean": -2.62, "tensor": [[-3.11, 0.88, 1.2], [0.88, -2.1, -0.69], [1.36, -0.78, -2.64]]}, {"site": "O3", "mean": -2.14, "tensor": [[-2.3, 0.64, -0.05], [0.64, -1.57, 0.03], [0.02, -0.01, -2.56]]}, {"site": "O4", "mean": -2.04, "tensor": [[-2.45, 0.5, -0.09], [0.5, -1.87, 0.05], [0.14, -0.08, -1.79]]}, {"site": "O5", "mean": -2.85, "tensor": [[-3.11, 0.84, -1.25], [0.84, -2.14, 0.72], [-1.93, 1.12, -3.29]]}, {"site": "O6", "mean": -2.63, "tensor": [[-3.12, 0.77, 1.29], [0.77, -2.23, -0.75], [1.35, -0.78, -2.54]]}], "infrared_active_frequencies_cm-1": [45, 59, 63, 66, 71, 72, 86, 91, 95, 96, 101, 104, 107, 107, 120, 142, 157, 170, 186, 219, 229, 232, 251, 255, 258, 279, 293, 309, 316, 317, 325, 349, 351, 356, 361, 394, 400, 421, 472, 515, 519, 524, 571, 590, 597, 608, 621, 655, 684, 735, 784, 799], "permittivity_that_each_adds": [0.05, 2.75, 0.02, 0.0, 1.88, 0.1, 0.1, 0.51, 0.85, 0.67, 0.0, 1.41, 0.2, 3.39, 0.56, 0.0, 0.13, 0.05, 0.04, 0.23, 1.34, 1.07, 0.15, 0.01, 0.01, 0.35, 0.02, 0.11, 0.58, 0.03, 0.0, 0.03, 0.03, 0.12, 0.0, 0.0, 0.0, 0.0, 0.47, 0.32, 0.09, 0.3, 0.01, 0.0, 0.0, 0.59, 0.1, 0.42, 0.1, 0.01, 0.0, 0.0], "other_optical_frequencies_cm-1": [53, 116, 146, 191, 244, 270], "highest_polar_longitudinal_frequency_cm-1": 800}, "ground_state": {"method": "r²SCAN", "program": "dft", "energy_above_hull_meV_per_atom": 3, "magnetic_order": "antiferromagnetic"}, "notes_on_the_results": {"notes": ["Of the 19.2 that the ions add to the mean permittivity, 3.39 comes from the vibration at 107 cm⁻¹ (kinetic energy 58% Ba, 25% O and 11% Ru), 2.75 from that at 59 cm⁻¹ (88% Ba) and 1.88 from that at 71 cm⁻¹ (85% Ba). The polar vibrations' mean frequency, weighted by what each adds and taken over inverse squares, is 98 cm⁻¹.", "The lowest optical vibration's kinetic energy is 36% O, 30% Ba, 12% Pt, 11% Ru and 11% Y, and the highest one's 96% O.", "Where the gap without exact exchange is narrow or closed, as it is here, HSE06's electronic permittivity can be far off.", "Whether it has a gap depends on its magnetic state, since it is a metal in at least one other that was tried.", "For comparison, the crystal was relaxed again and calculated wholly in PBEsol, with a U of 3.5 eV on Ru. Its volume there is 2.0% smaller, and its space group is Cm. Its gap on the k-mesh is then 0.58 eV. That gives a mean electronic permittivity of 6.86 and a static one of 27.6, with the lowest vibration at 43 cm⁻¹. That relaxation, and any run in PBEsol with phonons or Berry phases, count in this record's times, but not in its values.", "The remaining notes are on the crystal's structure and ground state.", "Without a U, the gap in r²SCAN of a compound with moments on an open d shell can be several times too narrow."]}, "run_times": {"this_property": ["r²SCAN finite-difference Γ-point phonons with their ground state (60 atoms, 48 k-points, spin-polarised): 5.8 h on 16 vCPUs (Intel Xeon).", "r²SCAN single point with Berry-phase polarisation, 109 runs (60 atoms, 84 k-points, spin-polarised): 80 s to 11 min each on 16 vCPUs, summing to 9.3 h.", "HSE06 single point (60 atoms, 12 k-points, spin-polarised): 2.1 min on 16 vCPUs (AMD EPYC).", "HSE06 DFPT permittivity and Born charges with their ground state (60 atoms, 12 k-points, further k-points of its own for the field's response, spin-polarised): 59 min on 32 vCPUs (Intel Xeon).", "PBEsol+U single point, 3 runs (60 atoms, spin-polarised): from 28 s (12 k-points) to 2.9 min (64 k-points) on 16 vCPUs (Intel Xeon), summing to 5.2 min.", "PBEsol+U relaxation (60 atoms, 24 k-points, spin-polarised, 12 steps): 3.5 min on 16 vCPUs (Intel Xeon).", "PBEsol+U single point with band energies, 2 runs (60 atoms, 48 k-points, spin-polarised): 4.0 min (bands at 73 k-points) and 6.3 min (bands at 83 k-points) on 16 vCPUs (Intel Xeon).", "PBEsol+U DFPT Γ-point phonons, permittivity and Born charges with their ground state (60 atoms, 48 k-points, further k-points of its own for the field's response, spin-polarised): 4.5 h on 16 vCPUs (Intel Xeon).", "Together these used 350 vCPU-hours."]}}